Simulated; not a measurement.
{"property": "XPS core-level shifts at a defect", "host": "monoclinic HfO₂", "formula": "HfO2", "space_group": "P2_1/c", "defect": "an interstitial Hf", "symbol": "Hf_i(0)", "charge": 0, "series": ["Core-level shifts of the host's atoms around native defects in monoclinic HfO₂"], "method": "Every value is calculated by DFT, and not measured, in the plane-wave PAW program VASP 6.6.1. The cell has 144 sites, on a lattice from r²SCAN in our DFT code, with one mean-value k-point, a cutoff of 410 eV and the PAW files Hf_sv_GW and O. The start is the lowest state of this charge in an earlier search of many sites, shapes and spins, in r²SCAN and HSE06. Its relaxation is in the meta-GGA r²SCAN, as a closed shell. That state's bonds, charges and core levels are used to choose at most three atoms, within 5.5 Å of the defect. On that structure, r²SCAN, the screened hybrid HSE06 and the GGA PBEsol give each one's binding energy as the difference of two total energies (ΔSCF), without and with a whole core hole. Its electron leaves the cell, the valence electrons relax, and the atoms and the other core electrons are held. The hole has no spin, and there is no spin–orbit coupling. Such an energy holds a constant of the PAW file, so only its shift is given, from a reference in the same supercell. Our own code aligns each cell with the perfect one by its far atoms' core levels, and takes out the potential of a charged defect's images, as Kumagai and Oba's point charges (Phys. Rev. B 89, 195205) in the crystal's calculated static permittivity. Bader charges are from critic2, with the smooth valence density summed in the whole density's basins, so they can differ from all-electron ones. The warm-ups start from neutral atoms' density, which in a charged cell draws a harmless warning from VASP's mixer (BRMIX).", "definitions": "A positive shift is to a higher binding energy. It's that between two peaks of one sample, with one Fermi level, in the limit of few defects. A defect that moves the Fermi level also moves all the peaks together, which isn't counted. A charged defect's own potential is counted, with no screening by free carriers or by a nearby defect of the other sign. The initial-state part is from the Kohn–Sham core level in the ground state, and the screening part is the rest, which is negative where the electrons screen the hole better than at the reference. The final state is the one that an SCF with a closed shell reached, and there are no satellites, widths or intensities. Few atoms lie beside a dilute defect, so a shift doesn't show that its peak could be seen. A small v is a vacancy.", "lab_check": "This method missed its lab check, whose mark was a mean miss of 25%. On 36 shifts of a host's atom with one or two known bonds changed, r²SCAN's mean miss was 0.63 eV, or 56% of the measured shifts' mean size (59% in HSE06 and 52% in PBEsol). Of the 34 that were measured at 0.3 eV or more, it gave 33 the right sign and 1 almost no shift, but it gave the smaller shift of Si–H in silicon the wrong sign. All are lines of O, C, Si, Ge or As, so no metal's line was checked, and none was measured at a lone defect in a bulk crystal. They are of the same bond at a surface, at an interface or in a film, where its strain, screening and charge differ. Our shift was too large in 13 of the 14 where our defect was charged (mostly O–H), and too small in 15 of the 22 where it was neutral. On 6 shifts between two forms of a guest, mostly in heavily doped or implanted samples, r²SCAN's mean miss was 2.55 eV (89%), with every sign right. Most of that miss is from two shifts in SiO₂ between forms of opposite charge, which it made about 2.5 times too large.", "known_error": "In our tests in r²SCAN, a cell about twice as large moved 35 shifts at 16 charged defects by a mean 0.02 eV (1.5% of their mean size) and at most 0.08, and 12 shifts at 6 neutral ones by a mean 0.04 eV (6%) and at most 0.15, at a deep defect in silicon. A cutoff of 600 eV with harder PAW files for the light elements moved 20 shifts by a mean 0.01 eV (0.7%). Like atoms' core levels in the perfect cells differ by up to 0.04 eV, and mostly by under 0.01, so a shift of under 0.1 eV means little. Searching 47 defects again, with three times the random moves, found a state that was over 0.1 eV lower at 5 of their 154 stable charges (3%), all in oxides.", "notes": ["In our tests on a few gas molecules, this PAW file for Hf, with its frozen core, made Hf 4f shifts from the HfO₂ molecule's line about 0.3 eV (19%) larger than all-electron ΔSCF's in PySCF."], "lines": [{"line": "Hf 4f", "atom": "Hf1", "which": "part of the defect itself, on no site of Hf's own or sharing one", "neighbours_in_r²SCAN": "6 O at 2.11 to 2.73 Å and 3 Hf at 2.58 to 2.85 Å", "Bader_charge_in_r²SCAN_e": 1.39, "against": "the line of Hf in the perfect crystal", "shift_eV": {"r²SCAN": -3.2, "HSE06": -3.47, "PBEsol": -2.73}, "agreement_between_methods": "The three methods agree on the sign. They span 0.74 eV, or 24% of their mean size.", "parts_in_r²SCAN_eV": {"initial_state": -2.21, "screening": -0.99}, "alignment_and_images_included_in_r²SCAN_eV": 0.17, "reference_sites_in_r²SCAN": [{"neighbours": "7 O at 2.04 to 2.25 Å", "Bader_charge_e": 2.65}]}, {"line": "O 1s", "atom": "O3", "which": "the O whose bonds the defect changes most, or one of several such, which is on or near a site of its own, 2.1 Å from the nearest part of the defect", "neighbours_in_r²SCAN": "4 Hf at 2.10 to 2.19 Å", "Bader_charge_in_r²SCAN_e": -1.33, "against": "the line of O on the same kind of site in the perfect crystal", "shift_eV": {"r²SCAN": 0.42, "HSE06": 0.42, "PBEsol": 0.49}, "shift_from_the_mean_line_of_all_its_sites_eV": {"r²SCAN": 0.18, "HSE06": 0.16, "PBEsol": 0.25}, "agreement_between_methods": "The three methods agree on the sign. They span 0.07 eV, or 16% of their mean size.", "parts_in_r²SCAN_eV": {"initial_state": 0.56, "screening": -0.14}, "alignment_and_images_included_in_r²SCAN_eV": 0.17, "reference_sites_in_r²SCAN": [{"share": 0.5, "neighbours": "4 Hf at 2.14 to 2.25 Å", "Bader_charge_e": -1.35, "shift_from_the_mean_eV": 0.24}, {"is_this_atom's": true, "share": 0.5, "neighbours": "3 Hf at 2.04 to 2.14 Å", "Bader_charge_e": -1.29, "shift_from_the_mean_eV": -0.24}]}, {"line": "O 1s", "atom": "O14", "which": "of the O at and around the defect, the one with the largest negative initial-state shift, which is on or near a site of its own, 3.2 Å from the nearest part of the defect", "neighbours_in_r²SCAN": "4 Hf at 2.08 to 2.30 Å", "Bader_charge_in_r²SCAN_e": -1.36, "against": "the line of O on the same kind of site in the perfect crystal", "shift_eV": {"r²SCAN": -0.41, "HSE06": -0.47, "PBEsol": -0.34}, "shift_from_the_mean_line_of_all_its_sites_eV": {"r²SCAN": -0.17, "HSE06": -0.21, "PBEsol": -0.1}, "agreement_between_methods": "The three methods agree on the sign. They span 0.13 eV, or 32% of their mean size.", "parts_in_r²SCAN_eV": {"initial_state": -0.2, "screening": -0.21}, "alignment_and_images_included_in_r²SCAN_eV": 0.17, "reference_sites_in_r²SCAN": [{"is_this_atom's": true, "share": 0.5, "neighbours": "4 Hf at 2.14 to 2.25 Å", "Bader_charge_e": -1.35, "shift_from_the_mean_eV": 0.24}, {"share": 0.5, "neighbours": "3 Hf at 2.04 to 2.14 Å", "Bader_charge_e": -1.29, "shift_from_the_mean_eV": -0.24}]}], "structure_in_r²SCAN": {"shape": "One Hf lies between the sites, with 6 O at 2.11 to 2.73 Å and 3 Hf at 2.58 to 2.85 Å.", "largest_force_eV_per_Å": 0.03, "triplet_above_the_closed_shell_at_this_structure_and_k_point_eV": 0.89, "nearest_and_most_shifted_atoms": {"columns": "atom, x, y and z (Å from the defect's middle), Bader charge (e), and initial-state shift (eV; Hf 4f and O 1s) from its own site in the perfect crystal, or for one of the defect's own atoms from its reference", "rows": ["Hf1 0.000 0.000 0.000 +1.39 -2.21", "O2 0.326 1.093 -1.778 -1.33 +0.36", "O3 -0.358 1.819 1.047 -1.33 +0.56", "O4 0.158 -0.807 1.979 -1.35 +0.46", "O5 0.790 -1.843 -0.804 -1.34 +0.47", "O6 -1.975 -1.212 0.297 -1.39 +0.46", "Hf7 -1.715 0.327 1.898 +2.36 -0.60", "Hf8 2.066 -0.172 -1.571 +2.35 -0.68", "O9 2.408 1.294 0.044 -1.38 +0.21", "Hf10 -1.136 2.453 -0.888 +2.37 -0.44", "Hf11 1.472 -2.358 1.212 +2.58 +0.13", "O12 -1.573 -1.235 -2.297 -1.37 +0.09", "Hf13 -1.040 -2.820 -0.946 +2.58 -0.19", "O14 -2.837 1.388 0.198 -1.36 -0.20", "O15 3.070 -1.222 0.223 -1.37 -0.01", "Hf16 -3.140 -0.081 -1.310 +2.54 -0.27"]}, "primitive_cell_Å": ["5.1136 0.0000 -0.0068", "0.0000 5.1816 0.0000", "-0.8647 0.0000 5.2237"], "supercell_matrix": [[-1, 2, -1], [1, 2, 1], [2, -1, -1]], "nearest_image_Å": 12.4}, "run_times": ["r²SCAN relaxation in VASP, with core levels and a triplet's single point (145 atoms): 1,273 s on 16 vCPUs (AMD EPYC).", "r²SCAN relaxation of the perfect cell in VASP, with core levels and Bader charges (144 atoms): 341 s on 16 vCPUs (AMD EPYC).", "r²SCAN single point in VASP, and its Bader charges in critic2, 2 runs (144 to 145 atoms): 198 to 274 s each on 16 vCPUs (AMD EPYC).", "r²SCAN single points without a core hole and with each, in VASP, from a semilocal warm-up, 3 runs (144 to 145 atoms): 580 to 891 s each on 16 vCPUs (AMD EPYC, Intel Xeon).", "HSE06 single point without a core hole, in VASP, from a semilocal warm-up, 2 runs (144 to 145 atoms): 1,096 to 1,362 s each on 16 vCPUs (AMD EPYC, Intel Xeon).", "HSE06 single point with a core hole, in VASP, from a semilocal warm-up, 6 runs (144 to 145 atoms): 1,155 to 1,788 s each on 16 vCPUs (AMD EPYC, Intel Xeon).", "PBEsol single points without a core hole and with each, in VASP, from a semilocal warm-up, 3 runs (144 to 145 atoms): 370 to 549 s each on 16 vCPUs (AMD EPYC).", "PBEsol single point without a core hole, in VASP, from a semilocal warm-up (144 atoms): 222 s on 16 vCPUs (AMD EPYC)."]}